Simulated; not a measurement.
{"film": "amorphous In–Ga–Zn oxide (In:Ga:Zn = 5:1:3)", "defect": "one added H", "series": "Added H atoms in amorphous In–Ga–Zn oxide (In:Ga:Zn = 5:1:3), from site to site", "method": "Plane-wave PAW DFT in our DFT code, at the one k-point (¼, ¼, ¼) and at the film's own fixed lattice. r²SCAN found the structures, with the middle of a smooth cutoff at 330 eV in the searches and then at 540 eV. HSE06, DD-PBE0 and HISS are single points at those structures, at 510 eV. DD-PBE0 has 1/ε∞ = 0.255 of exact exchange, by the film's calculated ε∞, and HISS is a double range-separated hybrid. An even number of electrons was relaxed without spin, and then tested for a lower magnetic state in r²SCAN, but in the hybrids only at saddles with a narrow gap. \"HSE06, relaxed\" is no single point, but has each structure converged again in HSE06. At each charge DFT relaxed starting structures about the site, and for a full shell that stayed there a learned potential proposed more. The lowest form at the site was taken, which needn't be the lowest in the cell. Where hops were searched, it then settled, step by step, into any lower minimum that it reaches with its electrons kept, either over less than 0.2 eV or, if that minimum is no hop away, by a way no higher than its lowest hop. Values are for the settled form unless they say otherwise. H was searched throughout one sphere, of radius 3.5 Å about an O, so its forms lie at different places. At +1 it's a hydroxyl. At −1 it was searched as H⁻ on metal, and separately as a hydroxyl beside two electrons that metals trap within 4.2 Å of the H, and a level takes the lower of those in each method unless it says otherwise. That second search mostly began by drawing two metals together as the O between them made way. It had no learned potential, hops or settling, so how fast its form arises is unknown, and charge 0 wasn't started from it. A formation energy has the Fermi level at the conduction edge, counts O from ½O₂ and H from ½H₂ at rest, and has Kumagai and Oba's correction for a charge's images. A level (q/q′) is the Fermi level at which those charges tie. Levels are counted from the same method's conduction edge in the perfect cell, with its atoms at rest, so a negative one is in the gap and a positive one in the band. That edge is at Γ, from a 2×2×2 mesh. Electrons that spread over more than a quarter of the atoms are the band's, and give no value. Atoms' shares and charges, lengths and harmonic wavenumbers are r²SCAN's. A free energy adds the ideal gas and three modes for each atom that comes or goes, and no other change in the film's vibrations or edges. To see whether the glass itself had relaxed, each full shell's form was undone, with any missing O put back in the best of up to 25 holes. A form one hop away wasn't, and may include such a gain. It's the end of one of the lowest few hops, and others may end lower. In, Ga and Zn count as bonded to O within 2.65, 2.35 and 2.5 Å, and to H within 2.45, 2.2 and 2.25. A bond to O is broken or made if it passes that by 0.15 Å on both sides. Coordinates are in Å from the O, the vacant site, the H or the middle of two H.", "film's_making": "The film is modelled by 6 cubic, periodic and stoichiometric cells of 168 atoms, with no surface and no hydrogen of their own. A learned potential cooled each from a melt, at 10 K/ps from 1,900 to 700 K, at no pressure. 2 more of this film's cells were dropped for beginning to crystallise. r²SCAN relaxed the cells to zero pressure, though a cube keeps a shear stress of about 1 GPa, and aged them: it put a vacancy (neutral, and +2) or a proton at each O, or a hydride beside each metal atom, relaxed, undid that and relaxed again, and kept any form that was over 0.04 eV lower with no O–O or metal–metal bond. A wider search can still find lower ones. A sputtered or ALD film isn't made so, and its structure may differ.", "known_errors": "At 34 sites r²SCAN's search was repeated with twice the effort and another seed. Of their 60 forms, 49 kept their energy within 0.05 eV. Seven came out lower, by up to 0.4 eV (about 30% of r²SCAN's gap), and four higher, by up to 0.75. Forms in five compositions were relaxed again in cells eight times as large, in r²SCAN at the lower cutoff and with no new search. Some bare vacancies then gave their electrons to the band, and fell by 0.4 to 1.5 eV (30% of r²SCAN's gap or more), so the small cell can hold forms that a film wouldn't. They were all three neutral ones whose filled level lay within 0.3 eV of the conduction edge, three of 13 from there to 0.7, and seven of nine at +1 within 0.6, but none of 13 deeper forms. With electrons kept at the defect, 39 levels moved by 0.05 eV (root mean square; 4% of that gap), and 81 formation energies by 0.06, but 20 others, in which more than five atoms move over 0.5 Å, by 0.18 (15%). At the same structures, 16 r²SCAN levels differed in VASP by 0.04 eV, and 40 formation energies by 0.07 (root mean squares; 3 and 5% of the gap). From each method's conduction edge, 29 levels lay on average 0.57 eV higher in r²SCAN than in the RPA with G₀W₀'s edge, and 0.40 higher in HSE06 (19 and 14% of G₀W₀'s gap). DD-PBE0's and HISS's differed from the RPA's by 2 and 5% of it (root mean squares), though their gaps are 17% wider. Those tests were made before the hydroxyl was searched at −1. With about twice the starts its energy stayed within 0.05 eV at 17 of 24 sites, fell at six, by up to 0.3 eV (about 25% of r²SCAN's gap), and rose at one, by 0.4. A site then also starts from the whole cell's other minima, which lowered about one in eight, by a median of 0.3 eV and up to 1.2. Others may be missed by as much. In cells eight times as large, 20 forms with two electrons trapped beside one H were relaxed again too. Five of the nine whose filled level lay over r²SCAN's conduction edge or within 0.3 eV of it gave them to the band, but none of 11 deeper ones. With their electrons kept, their levels moved by 0.05 eV (root mean square; 3% of r²SCAN's gap). With the hydroxyl, 13 r²SCAN levels differed in VASP by 0.02 eV (2% of the gap), and 11 lay on average 0.57 eV over the RPA's, HSE06's 0.36 over, DD-PBE0's 0.04 under and HISS's 0.06 over (19, 12, 1 and 2% of G₀W₀'s gap). The correction for images puts its whole charge at the H, which by a model of two point charges lowers its level by about 0.02 eV.", "lab_check": "We found no measured thermodynamic level or formation energy of this defect in an amorphous film, so those and their trends with composition are unchecked. r²SCAN and HSE06 make H a shallow donor in crystalline ZnO, In₂O₃ and β-Ga₂O₃, as H or muonium is observed to be, while DD-PBE0 and HISS put its (+1/−1) level 0.3 eV under β-Ga₂O₃'s conduction edge. In dense amorphous InGaZnO₄ each method makes the lowest H⁺ stabler than the lowest H⁻ up to the conduction edge, in all eight cells, and in HSE06 no neutral atom was stable at any of 58 sites, as measured carriers and muons imply. A hydroxyl beside two trapped electrons, which was searched after that check, is stabler than the cell's lowest H⁺ at the edge in one of them in DD-PBE0 and HISS, and in none in r²SCAN or HSE06. With no bar set, H⁻'s filled level there (at the 50 or so sites where it stood out from the valence band) was on average 27% shallower in HSE06 than a measured state that grows with H but may be OH's, and 3 to 6% deeper in HISS and DD-PBE0. Five of hydrogen's harmonic wavenumbers in crystalline ZnO and In₂O₃ were 5.3% from measured ones in r²SCAN (root mean square, with the stretches' anharmonicity taken out), which just misses our bar of 5%. HSE06's gap of amorphous InGaZnO₄ is 21% under measured ones, and DD-PBE0's and HISS's are 8 to 9% over.", "cell": {"atoms": "In40 Ga8 Zn24 O96", "side_Å": 12.89, "film's_density_g/cm³": 6.31}, "site": "cell 1, site 108, an O that was chosen at random, apart from its cell's others", "cell's_gap_eV": {"r²SCAN": 1.08, "HSE06": 2.11, "DD-PBE0": 2.85, "HISS": 3.04, "HSE06, relaxed": 2.16}, "calculated_static_permittivity_in_the_correction": 14.3, "charges": [{"charge": "+1", "starting_structures": "59, of which 6 went to another place or bonding", "hydrogen_is": "a hydroxyl", "hydrogen": [{"nearest_O_Å": 0.966, "next_O_Å": 2.44, "between_those_O_Å": 2.77, "nearest_O's_metals": "In at 2.19 Å (6 O), In at 2.21 Å (6 O), In at 2.44 Å (6 O)", "Bader_charge_e": 0.55}], "from_the_chosen_site_Å": 3.45, "film's_change": {"furthest_move": "Zn by 0.58 Å", "move_over_0.5_Å": "1 Zn", "bonds_broken": "2 Zn–O", "bonds_made": "2 Zn–O"}, "atoms_within_3.5_Å_xyz": "H 0.00 0.00 0.00; O -0.25 -0.59 -0.72; Zn 0.36 2.26 0.12; O -1.42 1.91 -0.53; O 1.99 1.39 -0.47; O 0.20 -2.17 1.38; In -1.62 -2.01 0.23; O 0.68 1.59 2.01; In 1.81 -0.21 -1.97; In -1.63 0.44 -2.10; Zn -0.91 0.97 2.70; O 0.28 1.20 -2.76; Ga 1.85 -2.36 0.46; O 1.74 -2.29 -1.35; Zn 2.76 1.05 1.47; O -2.90 -1.06 -1.31; O 3.04 -1.05 1.21", "H's_wavenumbers_cm⁻¹": [3718, 843, 566], "formation_energy_eV": {"r²SCAN": -1.04, "HSE06": -0.85, "DD-PBE0": -0.54, "HISS": -0.52, "HSE06, relaxed": -0.79}, "of_which_the_images'_correction_in_r²SCAN_eV": 0.11, "to_add_for_a_free_energy_eV": {"for its H, against 0.05 bar of H₂": {"100 °C": 0.43, "250 °C": 0.55}}}, {"charge": "0", "searched_without": "any start from the hydroxyl beside trapped electrons, which with one electron may be a form too, and the lowest", "starting_structures": "2, of which 1 gave electrons to the conduction band", "hydrogen_is": "H on metal", "hydrogen": [{"nearest_O_Å": 2.425, "its_metals": "Zn at 1.74 Å (5 O)", "Bader_charge_e": -0.1}], "from_the_chosen_site_Å": 2.39, "film's_change": {"furthest_move": "O by 0.54 Å", "move_over_0.5_Å": "1 O and 2 Zn", "bonds_broken": "1 Zn–O", "bonds_made": "1 Zn–O"}, "formation_energy_eV": {"r²SCAN": 1.94, "HSE06": 2.19, "DD-PBE0": 2.2, "HISS": 2.28}}, {"charge": "−1", "searched_as": "H⁻ on metal", "starting_structures": "45, of which 9 went to another place or bonding and 11 gave electrons to the conduction band", "hydrogen_is": "H on metal", "hydrogen": [{"nearest_O_Å": 2.502, "its_metals": "Zn at 1.72 Å (4 O), In at 1.97 Å (5 O)", "Bader_charge_e": -0.45}], "from_the_chosen_site_Å": 2.58, "film's_change": {"furthest_move": "Zn by 0.56 Å", "move_over_0.5_Å": "2 Zn, 1 O and 1 In", "bonds_broken": "1 In–O and 1 Zn–O", "bonds_made": "1 Zn–O"}, "atoms_within_3.5_Å_xyz": "H 0.00 0.00 0.00; Zn -0.43 0.42 -1.61; In 0.27 1.58 1.14; O -0.19 2.34 -0.87; O -0.42 0.21 2.59; O -0.19 -1.74 -2.04; O 1.46 -2.02 1.02; O 1.45 0.67 -2.51; In 0.11 -3.03 -0.27; Zn -1.36 -1.44 2.39; O -2.79 1.03 -1.00; O -1.71 -2.58 0.85; O 2.36 0.83 2.10; In 1.62 -0.96 2.91", "H's_wavenumbers_cm⁻¹": [1298, 1126, 482], "highest_filled_Kohn–Sham_level_with_over_8%_on_H,_where_near_or_over_the_valence_edge_eV": {"r²SCAN": -0.59, "HSE06": -1.44, "DD-PBE0": -2.16, "HISS": -2.18, "HSE06, relaxed": -1.56}, "formation_energy_eV": {"r²SCAN": 1.54, "HSE06": 1.4, "DD-PBE0": 1.07, "HISS": 1.01, "HSE06, relaxed": 1.36}, "of_which_the_images'_correction_in_r²SCAN_eV": 0.11, "a_lower_form_one_hop_away": {"hop": "H moves among the metals", "barrier_in_r²SCAN_eV": 0.53, "formation_energy_eV": {"r²SCAN": 0.86, "HSE06": 0.86, "DD-PBE0": 0.53, "HISS": 0.57, "HSE06, relaxed": 0.83}}, "to_add_for_a_free_energy_eV": {"for its H, against 0.05 bar of H₂": {"100 °C": 0.29}}}, {"charge": "−1", "searched_as": "a hydroxyl beside two trapped electrons", "starting_structures": "99, of which 71 gave electrons to the conduction band, 5 went to another place or bonding and 3 trapped their charge elsewhere in the film. The structure given was relaxed from a minimum of another search in this cell", "hydrogen_is": "a hydroxyl", "hydrogen": [{"nearest_O_Å": 0.981, "next_O_Å": 1.74, "between_those_O_Å": 2.71, "nearest_O's_metals": "In at 2.15 Å (6 O), In at 2.23 Å (6 O), Zn at 2.37 Å (5 O)", "Bader_charge_e": 0.58}], "trapped_electrons": {"of_the_highest_filled_level": "Ga with 3 O has 26% (and gains 0.89 e), Zn with 3 O has 13% (and gains 0.23 e)", "closest_of_those_metals": "Ga–Zn at 2.62 Å, against 3.13 in the perfect film"}, "from_the_chosen_site_Å": 3.33, "film's_change": {"furthest_move": "O by 1.94 Å", "move_over_0.5_Å": "2 O", "bonds_broken": "2 In–O, 1 Ga–O and 1 Zn–O", "bonds_made": "3 In–O and 1 Zn–O"}, "atoms_within_3.5_Å_xyz": "H 0.00 0.00 0.00; O -0.74 0.60 0.24; O 1.15 -1.11 -0.67; In 1.63 0.83 -1.52; In -1.93 -1.05 0.93; Ga 1.59 -1.55 1.07; O -0.06 -1.59 1.94; In -1.93 1.37 -1.49; O 1.71 2.28 0.14; Zn -0.08 2.81 0.79; Zn -0.07 -2.50 -1.59; O 0.02 2.09 -2.18; O -1.75 -2.45 -0.65; O 2.70 -0.18 1.81; O -3.24 -0.09 -0.68", "H's_wavenumbers_cm⁻¹": [3341, 1182, 772], "trapped_electrons'_Kohn–Sham_level_eV": {"r²SCAN": -0.27, "HSE06": -0.85, "DD-PBE0": -1.54, "HISS": -1.39, "HSE06, relaxed": -0.93}, "formation_energy_eV": {"r²SCAN": 1.15, "HSE06": 1.12, "DD-PBE0": 0.8, "HISS": 1.01, "HSE06, relaxed": 1.07}, "of_which_the_images'_correction_in_r²SCAN_eV": 0.05, "to_add_for_a_free_energy_eV": {"for its H, against 0.05 bar of H₂": {"100 °C": 0.45}}, "relaxed_at_+1,_in_r²SCAN_at_the_lower_cutoff": {"over_the_form_given_at_+1_eV": 0.05, "film's_furthest_atom_from_its_first_place_Å": 1.17}}], "level_(+1/−1)_from_the_conduction_edge_eV": {"r²SCAN": 1.1, "HSE06": 0.98, "DD-PBE0": 0.67, "HISS": 0.77, "HSE06, relaxed": 0.93}, "that_level_with_each_form_at_−1_eV": {"searched as H⁻ on metal": {"r²SCAN": 1.29, "HSE06": 1.12, "DD-PBE0": 0.8, "HISS": 0.77, "HSE06, relaxed": 1.08}, "searched as a hydroxyl beside two trapped electrons": {"r²SCAN": 1.1, "HSE06": 0.98, "DD-PBE0": 0.67, "HISS": 0.77, "HSE06, relaxed": 0.93}}, "that_level_with_the_lower_forms_one_hop_away_eV": {"r²SCAN": 0.95, "HSE06": 0.85, "DD-PBE0": 0.53, "HISS": 0.54, "HSE06, relaxed": 0.81}, "stable_charge_at_the_conduction_edge,_before_any_hop": {"r²SCAN": "+1", "HSE06": "+1", "DD-PBE0": "+1", "HISS": "+1", "HSE06, relaxed": "+1"}, "those_methods_agree_on_it": true, "notes": ["At charge 0, in relaxed HSE06, the electrons lie in the conduction band, so there is no value.", "At charge 0, the program warns of gap_may_close in relaxed HSE06.", "At charge 0, relaxing in HSE06 led to another structure, with a move of 1.5 Å, so that has no value.", "In the second form at −1, in r²SCAN, the highest filled level lies over the conduction edge or within 0.3 eV of it, so in a larger cell the band may take its electrons."], "note_on_the_runs": "A run of rough relaxations has up to four, with the time of all and the steps of the longest.", "run_times": ["rough r²SCAN relaxations of a search, in our DFT code, 33 runs (168 to 169 atoms): 50 to 644 s each on 8 vCPUs (AMD EPYC).", "relaxations with a learned potential, and not DFT, 2 runs (169 atoms): 8 s each on one shared H100.", "r²SCAN relaxation and single point, in our DFT code, 7 runs (168 to 169 atoms): 152 to 350 s each on 8 vCPUs (AMD EPYC).", "single points in HSE06, DD-PBE0, HISS, with the search for lower states, in our DFT code, 4 runs (168 to 169 atoms): 40 to 86 s each on one H200.", "HSE06 relaxation and single point, in our DFT code, 4 runs (168 to 169 atoms): 23 to 55 s each on one H200.", "r²SCAN force constants by finite differences, in our DFT code, 3 runs (169 atoms): 223 to 505 s each on 8 vCPUs (AMD EPYC).", "the molecule H₂ in each method, in our DFT code (2 atoms): 44 s on one H200.", "rough r²SCAN relaxations of a search, in our DFT code, 28 runs (168 to 169 atoms): 166 to 2,132 s each on 4 vCPUs (AMD EPYC, Intel Xeon).", "single points in HSE06, DD-PBE0, HISS, with the search for lower states, in our DFT code (169 atoms): 51 s on one H100.", "HSE06 relaxation and single point, in our DFT code (169 atoms): 36 s on one H100.", "r²SCAN relaxation and single point, in our DFT code (168 atoms): 18 s on one H200.", "single points in r²SCAN, HSE06, DD-PBE0, HISS, with the search for lower states, in our DFT code (168 atoms): 125 s on one H100.", "single points in HSE06, with the search for lower states, in our DFT code (168 atoms): 44 s on one H200."]}